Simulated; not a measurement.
{"formula": "AlV4Te8", "space_group": "F-43m", "property": "band gap and magnetic moments under pressure", "method": {"name": "r²SCAN+rVV10, from cells of slightly less and more volume with the shape and atoms relaxed, at 0 K", "program": "dft", "known_error": "In our tests of r²SCAN on nine mostly stiff crystals without moments, the gap's dE/d ln V was on average 1.0 eV from the measured one and its dE/dP 7 meV per GPa, though a soft crystal's error per GPa can be many times that, and those tests say nothing of a magnet's slopes."}, "notes": ["The remaining notes are on the crystal's structure and ground state.", "r²SCAN+rVV10 can choose the wrong magnetic order, or give one to a crystal that really has none."], "caution": "Some of these results are doubtful; see the notes after them.", "values": {"gap_slope_with_pressure_meV_per_GPa": -69.7, "gap_slope_with_log_volume_eV": 3.53, "least_direct_gap_slope_with_log_volume_eV": 3.54, "log_moment_slope_with_log_volume": 0.49, "hydrostatic_bulk_modulus_GPa": 50.7}, "structure": {"cell": {"a": 11.102}, "sites": [["Al", "4a", 0, 0, 0], ["V", "16e", 0.3915, 0.3915, 0.3915], ["Te", "16e", 0.1362, 0.1362, 0.1362], ["Te", "16e", 0.6299, 0.6299, 0.6299]], "relaxed_in": "r²SCAN+rVV10", "starting_structure": "a calculated one, made by putting other elements into a structure from the Materials Project or the Crystallography Open Database and relaxing it with the learned potential PET-OMat"}, "ground_state": {"method": "r²SCAN+rVV10", "program": "dft", "energy_above_hull_meV_per_atom": 19, "band_gap_eV": 0.14, "band_gap_with_spin_orbit_eV": 0.0, "magnetic_order": "ferromagnetic"}, "notes_on_the_results": {"notes": ["With 1% less and more volume (steps of 0.01 in ln V), and the shape and atoms relaxed, in the same magnetic order, the pressure changes by +0.52 and −0.50 GPa, which is a bulk modulus of 50.7 GPa.", "The r²SCAN+rVV10 gap changes by −35 meV when squeezed and by +36 meV when stretched, so dE/d ln V is 3.53 eV and dE/dP is −69.7 meV per GPa.", "The gap stays direct, so the least direct gap has nearly the same slope.", "The integral of the spin density's size, which is 0.83 μB per atom, changes by −0.49% when squeezed and by +0.49% when stretched, so d ln m/d ln V is 0.49. The net moment doesn't change.", "Its elastic constants didn't settle whether the structure is mechanically stable, and these results are for it with its symmetry kept.", "Spin–orbit coupling closes the gap in r²SCAN+rVV10, so these values, which leave it out, may be far off.", "The remaining notes are on the crystal's structure and ground state.", "A distortion to a lower symmetry strains the crystal by up to 0.8% and shifts atoms by up to 0.05 Å, which is averaged out in the structure that is given.", "Calculated moments can open a gap as narrow as this crystal's in one that is really a metal, as r²SCAN's do in TaSe₂, though a real gap may also be wider."]}, "run_times": {"this_property": ["r²SCAN+rVV10 relaxation in a fixed cell, 5 runs (13 atoms, 5×5×5 k-mesh, spin-polarised): from 11 s (1 step) to 50 s (5 steps) on 16 vCPUs (AMD EPYC), summing to 2.5 min.", "r²SCAN+rVV10 single point with band energies, 2 runs (13 atoms, 5×5×5 k-mesh, bands at 62 k-points, spin-polarised): 20 to 35 s each on 16 vCPUs (AMD EPYC).", "Together these used 55 vCPU-minutes."]}}